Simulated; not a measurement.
{"formula": "Al2Ge2O7", "space_group": "C2/c", "property": "point defect", "of": {"defect": "Cl on O's site", "site": ["O", "4e", 0, 0.6657, 0.25]}, "method": {"name": "r²SCAN supercell at one k-point, searched from several starting structures in PBEsol, relaxed in VASP, given its energies by single points in our DFT code, corrected for its size, and set against HSE06's band edges", "program": "VASP 6.6.1 for the supercells' structures, with our DFT code for their energies, our DFT code for the band edges and the permittivity, and pydefect 0.10.1 for the correction", "known_error": "Twenty donors' levels were 0.15 eV from measured ones on average, but the seven deeper than 0.1 eV were 0.4 off and the worst 1.4; formation energies were 0.5 eV off for Schottky and Frenkel pairs, nearly all in halides, and a like calculation of neutral oxygen vacancies was 0.8 eV off. All those tests but the oxygen vacancies' had VASP's energies for the supercells, and not our DFT code's. The cells weren't relaxed again in our DFT code, which would usually change the energies only slightly."}, "notes": ["The remaining notes are on the crystal's structure and ground state.", "The gap in r²SCAN is typically 20 to 30% too narrow, by our tests."], "caution": "Some of these results are doubtful; see the notes after them.", "values": {"host_band_gap_eV": 5.62, "stable_charges": null, "transition_levels": [{"charges": "+1/0", "above_valence_band_eV": null, "below_conduction_band_eV": null}, {"charges": "0/-1", "above_valence_band_eV": null, "below_conduction_band_eV": null}], "formation_energy_with_fermi_level_at_valence_band_top_eV": {"+1": -1.68, "0": null, "-1": 6.76}, "formation_energy_with_fermi_level_in_mid_gap_eV": 1.13, "growth_for_these_energies": {"favours_the_defect": "most", "chemical_potentials_from_elements_at_0_K_eV": {"Cl": -1.37, "O": -2.73}, "in_equilibrium_with": ["the phases into which the crystal would decompose, in its place", "elemental Ge", "solid Al₂GeO₅ (structure by analogy)", "solid GeCl₄ from the Materials Project"]}, "unpaired_electrons": {"+1": 0, "0": 1, "-1": 0}}, "structure": {"cell": {"a": 7.159, "b": 7.742, "c": 9.716, "beta": 110.5}, "sites": [["Al", "8f", 0.1706, 0.0769, 0.4788], ["Ge", "8f", 0.2406, 0.2518, 0.7945], ["O", "4e", 0, 0.6657, 0.25], ["O", "8f", 0.1008, 0.0831, 0.1026], ["O", "8f", 0.2111, 0.2723, 0.3714], ["O", "8f", 0.2135, 0.4314, 0.1016]], "relaxed_in": "r²SCAN", "starting_structure": "a measured one from the Crystallography Open Database"}, "ground_state": {"method": "r²SCAN", "program": "our DFT code", "energy_above_hull_meV_per_atom": 28, "magnetic_order": "none"}, "notes_on_the_results": {"notes": ["Charges from +1 to −3 were calculated, in a supercell of 88 atoms whose images lie 9.8 Å apart. There, at one mean-value k-point, away from Γ, VASP relaxed 18 defect structures with PBEsol, and then, with r²SCAN, the best at each charge that the defect held. A relaxation stops, often at its first step in the second functional, once it is predicted to gain under 4 meV more in the first or 8 meV in the second, and that gain is counted. One that runs out of steps may have up to 50 meV left. The size correction (after Kumagai and Oba) uses a static permittivity of 6.1 to 9.1 by axis. Of three sites it is on the one that is lowest at a charge of +1, by 0.83 and 1.12 eV in PBEsol. Its other charges were started only there, and on another site its levels may differ. Of the four sites that O has, only three were calculated.", "Aligned by the mean electrostatic potential, HSE06's valence-band top lies 0.86 eV below r²SCAN's, and its conduction-band bottom 0.30 eV above r²SCAN's, whose gap is 4.46 eV with the supercell's settings. Unless it is said below, a deep level stays put while those edges move, so its depth changes by that edge's shift.", "The formation energies and levels are from single points in our DFT code with r²SCAN, at the same k-point, on the structures that VASP relaxed: the perfect cell's and the defect's at charges of +1, 0, −1, −2 and −3, and also as the trapped electron distorts it. The elements' energies are our DFT code's too, as the chemical potentials are. The structures, the spins, the orbitals that decide which states count and the relaxation that follows a capture are VASP's. So are r²SCAN's own gap and band edges above.", "The charges' crossing (+1/−1) lies 4.22 eV above the valence-band top.", "At a charge of +1, it has 2 Ge at 2.26 Å, where O had 2 Ge at 1.74 Å. At a charge of −1, it has 2 Al at 2.34 to 2.47 Å, 4 O at 2.65 to 2.82 Å and 1 Ge at 2.76 Å, where O had 2 Ge at 1.74 Å and 1 O at 2.84 Å (of which 2 Ge are now 3.07 to 3.38 Å away), and lies 2.5 Å off the site, and one O atom has moved 1.5 Å away from the defect's site. At a charge of −2, with one unpaired electron and 56% of the atoms' spin on two Ge, it has 2 Al at 2.31 to 2.71 Å, 1 Ge at 2.56 Å and 3 O at 2.62 to 2.79 Å, where O had 2 Ge at 1.74 Å (of which 2 Ge are now 3.14 to 3.50 Å away), and lies 2.5 Å off the site, and one O atom has moved 1.6 Å away from the defect's site. At a charge of 0 the defect has the localised electron. 39% of its orbital is on one Ge, with 31% in all on two O and 17% on one Cl nearby. The Ge's 3 bonds to O, of 1.69 to 1.75 Å, lengthen by between 0.08 and 0.11 Å, and its bond to Cl, of 2.25 Å, lengthens by 0.22 Å. At one O, the angle between its two bonds closes from 146° to 121°.", "These energies put the crystal 28 meV per atom above its competing phases of other formulas, which is within the functional's error, so it is taken as level with them, which narrows the chemical potentials' range or fixes them.", "The following capture's numbers are only for information, and aren't settled, since the energy of one of its two charges isn't. At a charge of 0 the defect can capture a hole from the valence-band top, which frees 4.22 eV. The atoms then move, by 4.5 amu^½ Å in mass-weighted distance, and give 1.90 eV to phonons, so the emission peaks at 2.31 eV. Of that relaxation, 0.38 eV is the correction for the cell's size, mostly for the ions' polarisation beyond it. The motion and its forces are only those within the cell. By the forces that set off that motion, the phonons' mean energy is 53 meV, and so the Huang–Rhys factor is 36. That makes the band 0.75 eV wide at half its height in the cold, and 0.85 eV at 300 K. The two states' parabolas cross 0.70 eV up, which is the classical barrier to capture without light. Any error in HSE06's gap passes into these energies.", "At a charge of 0 the electron is loosely trapped. In our tests such ones came out up to 1.1 eV deeper than in HSE06, so that charge's energy and levels aren't settled. A charge more negative than −1 would be unusual for this defect, and isn't counted. Its last electrons may be trapped on the host's atoms beside it. Whether a charge more negative than −1 is stable isn't known, since that turns on an energy that this method can't give.", "These numbers aren't settled, and are only for information. The charges that came out stable are +1, 0, −1 and −2. With the Fermi level at the valence-band top, the formation energy came out at 2.54 eV at a charge of 0, 12.30 eV at −2 and 18.42 eV at −3. A localised carrier's energy is from an orbital of the distorted cell without it, and moves with its band edge from r²SCAN to HSE06. Counted from the valence-band top, the runs put the level (+1/0) at 4.21 eV, the level (0/−1) at 4.22 eV and the level (−1/−2) at 5.54 eV.", "Cl₂ and O₂ are taken as no richer than at 1000 K and 1 bar, and all else is at 0 K. With the Fermi level less than 1.68 eV above the valence-band top its energy is below zero, so it would form until it had pushed the Fermi level back.", "At a charge of −1 and −2 it has moved so far that it is really an interstitial beside a vacancy. Only the nearest neighbours are listed, so longer bonds may be left out. HSE06 often makes so wide a gap too narrow, by a few tenths of an eV or, in the widest, by over 2 eV, so levels may lie further from one edge or both than is given, and one just inside the true gap may be missed. The edges' error also passes into the formation energies of charged states, and of those with a shallow or localised carrier."]}, "run_times": {"this_property": ["Our DFT code, r²SCAN single point, 8 runs: from 7 s (22 atoms, 45 k-points) to 80 s (88 atoms, 1 k-point, spin-polarised) on 4 vCPUs, summing to 6.1 min.", "Our DFT code, HSE06 single point with band energies (22 atoms, 30 k-points, bands at 1 k-point): 48 s on 16 vCPUs (AMD EPYC).", "Our DFT code, r²SCAN single point with band energies, 2 runs (22 atoms, 75 k-points): 14 s (bands at 4 k-points) and 31 s (bands at 14 k-points) on 4 vCPUs.", "Our DFT code, r²SCAN DFPT Γ-point phonons, permittivity and Born charges with their ground state (22 atoms, 45 k-points, further k-points of its own for the field's response): 35 s on 16 vCPUs (AMD EPYC).", "pydefect, finite-size charge corrections, 23 runs: 2 to 5 s each on 4 vCPUs, summing to 56 s.", "Its runs, timed or not, include those on the perfect crystal, and any on an element, but not those behind its hull of competing phases."]}}